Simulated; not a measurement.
{"formula": "NaScP2S6", "space_group": "Fdd2", "property": "piezoelectric response", "method": {"name": "r²SCAN, from the Berry phases and stresses of strained cells, the Born charges and the vibrations at Γ, at 0 K", "program": "dft", "known_error": "In our tests of r²SCAN on three crystals like wurtzite, d₃₃ was 2 to 20% from the measured one, and a soft crystal's coefficients, or those whose electrons' and atoms' parts largely cancel, can be much further off."}, "notes": ["The coefficients are the independent ones of one domain, in Voigt's notation, with x along a and y in the plane of a and b. e is for a held strain, and d for a free crystal. Both change sign in the inverted crystal.", "The remaining notes are on the crystal's structure and ground state.", "The gap in r²SCAN is typically 20 to 30% too narrow, by our tests."], "caution": "Some of these results are doubtful; see the notes after them.", "structure": {"cell": {"a": 8.277, "b": 11.262, "c": 21.775}, "sites": [["Na", "8a", 0, 0, 0], ["Sc", "8a", 0, 0, 0.3351], ["P", "16b", 0.1093, 0.4421, 0.6731], ["S", "16b", -0.0024, 0.2712, 0.8489], ["S", "16b", 0.0259, 0.2356, 0.5026], ["S", "16b", 0.0258, 0.2733, 0.667]], "relaxed_in": "r²SCAN", "starting_structure": "a calculated one from the Open Quantum Materials Database"}, "values": {"largest_longitudinal_e_C_per_m2": 0.06, "largest_longitudinal_d_pC_per_N": null, "largest_shear_d_pC_per_N": null, "size_of_hydrostatic_d_pC_per_N": 2.9, "largest_longitudinal_g_mV_m_per_N": null, "largest_thickness_coupling_k2_percent": 0.2, "largest_shear_thickness_coupling_k2_percent": 0.6, "largest_clamped_film_e31f_C_per_m2": 0.07, "largest_harvesting_figure_GPa": 0.08, "e_C_per_m2": {"e15": -0.03, "e24": 0.05, "e31": -0.06, "e32": 0.04, "e33": -0.04}, "d_pC_per_N": null, "elastic_constants_GPa": {"C11": 15.4, "C12": 11.1, "C13": 11.3, "C22": 26.9, "C23": 15.0, "C33": 62.7, "C44": 14.5, "C55": 4.9, "C66": 12.4}}, "ground_state": {"method": "r²SCAN", "program": "dft", "energy_above_hull_meV_per_atom": 0, "magnetic_order": "none"}, "notes_on_the_results": {"notes": ["Strain coefficients, for a free crystal, as calculated but too unsure to count: d₁₅ = −7.0, d₂₄ = 3.5, d₃₁ = −7.2, d₃₂ = 4.9 and d₃₃ = −0.5 pC/N.", "The longitudinal e is largest in size along (x, y, z) = (0.72, 0.00, 0.69), at −0.06 C/m². Of that, +0.04 comes from the electrons with the atoms held, and −0.10 from the atoms' shifts, to which the vibration at 231 cm⁻¹ (74% S and 19% Sc, by kinetic energy) gives −0.21.", "A plate's most nearly longitudinal thickness vibration has a coupling k² of up to 0.2%, with the plate's normal along (x, y, z) = (0.92, 0.00, 0.40). Along it, the static permittivity with the cell held is 6.0, and the stiffness against stretching is 18 GPa. A shear thickness vibration's k² is up to 0.6%, with the normal along (x, y, z) = (0.61, 0.52, 0.60). Its motion is along (x, y, z) = (0.83, −0.56, 0.01), with an e of 0.05 C/m² in size and a stiffness at zero field of 5.9 GPa. The static permittivity along that normal is 7.1.", "In a film that its substrate holds in the plane, the transverse coefficient e₃₁,f, which is the charge on its faces for a stretch in the plane, is up to 0.07 C/m² in size, with the film's normal along (x, y, z) = (0.60, 0.00, 0.80). With that normal, e₃₁,f is +0.07 C/m² for a stretch along (x, y, z) = (0.00, 1.00, 0.00), against 0.00 for one across that. Of the +0.07, −0.08 comes from the electrons with the atoms held, and +0.15 from the atoms' shifts, to which the vibration at 231 cm⁻¹ (74% S and 19% Sc, by kinetic energy) gives +0.44. The harvesting figure e₃₁,f²/ε is up to 0.08 GPa, with the normal along (x, y, z) = (0.94, 0.24, 0.24), where e₃₁,f is 0.06 C/m² in size and the film's relative permittivity is 5.8.", "The strain coefficients d are too unsure to count one by one, since together they would change by more than a quarter with C₁₁, C₂₂, … C₆₆ each 1 GPa stiffer and the vibrations stiffer by their likely error. Most of that change comes from the vibrations, the lowest of which is at 51 cm⁻¹. So stiffened, the largest longitudinal d would be 3.7 pC/N, a plate's largest voltage coefficient g would be 64.2 mV m/N and the largest shear coefficient would be 9.1 pC/N. The hydrostatic coefficient, which is the polarisation that an equal pressure on all sides gives, is less sensitive, and is 2.9 pC/N in size. For a field along the polar axis, in whichever sense gives the larger result, the least of the three principal strain coefficients is −4.9 pC/N.", "No total e here reaches 0.1 C/m², and two programs' values can differ by 0.02 C/m², so e and the figures that follow from it are rough.", "Those oversensitive figures came out as follows: the largest longitudinal d 5.6 pC/N, a plate's largest g 96.1 mV m/N and the largest shear coefficient 12.1 pC/N."]}, "run_times": {"this_property": ["r²SCAN DFPT Γ-point phonons, permittivity and Born charges with their ground state (20 atoms, 24 k-points, further k-points of its own for the field's response): 56 s on 16 vCPUs (AMD EPYC).", "r²SCAN single point with Berry-phase polarisation (20 atoms, 4×4×4 k-mesh): 29 s on 4 vCPUs (AMD EPYC).", "r²SCAN single point with Berry-phase polarisation, 6 runs (20 atoms, 4×4×4 k-mesh): 9 to 17 s each on 16 vCPUs, summing to 80 s.", "Together these used 38 vCPU-minutes."]}}